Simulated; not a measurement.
{"formula": "C16H18Br2N2NiO2S4", "space_group": "P-1", "property": "effective masses", "method": {"name": "r²SCAN+rVV10 without spin–orbit coupling or phonons, as the bare bands' conductivity masses, averaged over each edge's carriers at 300 K", "program": "The DFT code and BoltzTraP2 26.3.1"}, "notes": ["A carrier's mass is the harmonic mean over directions.", "The distance to the next band is the least at one k-point, among the states within 0.1 eV of the edge.", "A density-of-states mass is that of one band with both spins which would hold as many carriers.", "The moments are held in their order, which a real crystal may have lost at 300 K. Another order, even of nearly the same energy, can halve or double a heavy mass.", "Coordinates of k are in the reciprocal axes of the conventional cell.", "The remaining notes are on the crystal's structure and ground state.", "Without a U, the gap in r²SCAN+rVV10 of a compound with moments on an open d shell can be several times too narrow.", "r²SCAN+rVV10 can choose the wrong magnetic order, or give one to a crystal that really has none."], "caution": "Some of these results are doubtful; see the notes after them.", "structure": {"cell": {"a": 6.658, "b": 9.028, "c": 9.625, "alpha": 75.61, "beta": 72.66, "gamma": 79.24}, "sites": [["N", "2i", 0.0592, 0.2286, 0.9191], ["H", "2i", 0.1846, 0.7188, 0.1832], ["H", "2i", 0.1455, 0.8378, 0.5369], ["H", "2i", 0.1832, 0.6478, 0.7543], ["H", "2i", 0.3031, 0.9862, 0.4318], ["H", "2i", 0.3043, 0.1975, 0.0171], ["H", "2i", 0.3979, 0.465, 0.912], ["H", "2i", 0.4096, 0.7642, 0.3071], ["H", "2i", 0.3811, 0.2178, 0.6239], ["H", "2i", 0.4488, 0.6376, 0.4722], ["Ni", "1a", 0, 0, 0], ["C", "2i", 0.0156, 0.5233, 0.2256], ["C", "2i", 0.0566, 0.6742, 0.165], ["C", "2i", 0.15, 0.5301, 0.7997], ["C", "2i", 0.2173, 0.2793, 0.9462], ["C", "2i", 0.2586, 0.9163, 0.7394], ["C", "2i", 0.2679, 0.4285, 0.8881], ["C", "2i", 0.3071, 0.868, 0.4958], ["C", "2i", 0.4556, 0.7559, 0.4086], ["O", "2i", 0.3869, 0.8634, 0.6226], ["S", "2i", 0.0004, 0.0182, 0.2465], ["S", "2i", 0.3639, 0.9107, 0.8809], ["Br", "2i", 0.1947, 0.3905, 0.3361]], "relaxed_in": "r²SCAN+rVV10", "starting_structure": "a measured one from the Crystallography Open Database"}, "values": {"electron_mass_mₑ": 7.0, "electron_masses_by_direction_mₑ": {"at 14° from a": 3.8, "at 9° from [1−1−1]": 9.8, "at 13° from [11−1]": 16}, "electron_density_of_states_mass_mₑ": 6.1, "effective_density_of_conduction_states_at_300_K_per_cm3": 3.8e+20, "conduction_bottom_at": "zone-boundary point k = (0.5, 0, 0)", "distance_to_the_next_conduction_band_of_its_spin_eV": 0.01, "distance_to_the_conduction_bottom_of_the_other_spin_eV": 0.01, "hole_mass_mₑ": 12, "hole_masses_by_direction_mₑ": {"at 18° from a": 6.5, "at 12° from [10−1]": 15, "at 11° from the normal to the ac plane": 49}, "hole_density_of_states_mass_mₑ": 5.1, "effective_density_of_valence_states_at_300_K_per_cm3": 2.9e+20, "valence_top_at": "zone-boundary point k = (0, 0, 0.5)", "distance_to_the_next_valence_band_of_its_spin_eV": 0.58, "distance_to_the_valence_top_of_the_other_spin_eV": 0.9}, "ground_state": {"method": "r²SCAN+rVV10", "program": "dft", "energy_above_hull_meV_per_atom": 265, "magnetic_order": "ferromagnetic", "kind_of_order_is_decided_in_this_method": false}, "notes_on_the_results": {"notes": ["The remaining notes are on the crystal's structure and ground state.", "Its volume ends 6% smaller than in the measured structure from which it began. The calculation leaves out thermal and zero-point expansion.", "The magnetic order is undecided, since the lowest states are too close to rank with confidence.", "The gap depends on the order: in r²SCAN+rVV10 and on the same k-points, another state, with opposed spins and no net moment, has a gap that is 0.06 eV wider."], "on_the_method": {"known_error": "We have no test on magnets or on crystals of molecules or on bands as narrow as its electrons' and holes', whose masses depend strongly on the functional, and whose real carriers often hop as small polarons."}}, "run_times": {"this_property": ["r²SCAN+rVV10 single point with band energies, 5 runs (45 atoms, 90 k-points, spin-polarised): from 47 s (bands at 58 k-points) to 1.7 min (bands at 320 k-points) on 16 vCPUs (AMD EPYC), summing to 6.3 min.", "BoltzTraP2, band interpolation and Boltzmann transport (45 atoms, 10 bands, 408 irreducible k-points): 8 s on 4 vCPUs (AMD EPYC).", "Together these used 1.7 vCPU-hours."]}}